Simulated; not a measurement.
{"formula": "ZnMnSnSe4", "space_group": "Imma", "property": "electric field gradients and quadrupole couplings", "method": {"name": "r²SCAN", "program": "dft", "known_error": "In our tests on 74 crystals, none a known magnet or with a U, 83 quadrupole couplings lay typically 10% from the measured ones, but small ones can be far off, and in four salts with nearly degenerate d orbitals Fe's Mössbauer splittings were mostly 1.6 to 3 times too large."}, "notes": ["The gradients are for atoms at rest. Vzz is the tensor's principal value of largest size. A coupling is the size of eQVzz/h, for the isotope's tabulated quadrupole moment Q (Stone, IAEA, INDC(NDS)-0833, 2021). A site's number counts its element's sites in the structure's order.", "Spin–orbit coupling is left out, which can move the gradients at and beside Sn. In our tests it moved some heavy elements' by next to nothing, and Bi's in Bi₂Se₃ by over half.", "The gradients are those of the magnetic state, whose order, uneven filling of the orbitals or slight distortion can give a site a gradient or an asymmetry that the structure's symmetry forbids. Where it makes a site's atoms differ, the largest is given. An NQR line leaves out the hyperfine field of that order, which would split it.", "The remaining notes are on the crystal's structure and ground state.", "Without a U, r²SCAN can turn an insulating sulfide or selenide with moments into a metal, as r²SCAN did GaV₄S₈ in our tests, though most such metals had no gap in HSE06 either.", "r²SCAN can give a metal moments that are too large, or that the real one lacks, and can choose the wrong order."], "caution": "Some of these results are doubtful; see the notes after them.", "values": {"sites": {"Zn": {"Vzz_1e21_V_per_m2": -2.31, "asymmetry": 0.93, "isotope": "67Zn", "quadrupole_coupling_size_MHz": 6.81, "highest_NQR_line_MHz": 1.82}, "Mn": {"Vzz_1e21_V_per_m2": 1.17, "asymmetry": 0.44, "Vzz_axis": "at 72° to its shortest bond (to Se)", "isotope": "55Mn", "quadrupole_coupling_size_MHz": 9.34, "highest_NQR_line_MHz": 2.71}, "Sn": {"Vzz_1e21_V_per_m2": -2.71, "asymmetry": 0.42}, "Se1": {"Vzz_1e21_V_per_m2": 15.2, "asymmetry": 0.67}, "Se2": {"Vzz_1e21_V_per_m2": -15.7, "asymmetry": 0.18}}}, "structure": {"cell": {"a": 7.661, "b": 7.832, "c": 11.081}, "sites": [["Zn", "4e", 0, 0.25, 0.6438], ["Mn", "4c", 0.25, 0.25, 0.25], ["Sn", "4a", 0, 0, 0], ["Se", "8h", 0, 0.0182, 0.2439], ["Se", "8i", 0.2495, 0.25, 0.4945]], "relaxed_in": "r²SCAN", "starting_structure": "a calculated one from the Alexandria database"}, "ground_state": {"method": "r²SCAN", "program": "dft", "energy_above_hull_meV_per_atom": 46, "magnetic_order": "antiferromagnetic"}, "notes_on_the_results": {"notes": ["By Löwdin's projections, Mn's d orbitals hold 5.34 electrons, and dxy + dx²−y² − (dxz + dyz)/2 − dz² is +0.01, with z along the axis of Vzz. These counts move charge from anions to cations, so they compare only between sites with like neighbours, and to about 0.03 electron. A positive imbalance makes Vzz more positive, but uneven p orbitals, which aren't counted, often outweigh it.", "At Zn, Sn, Se1 and Se2, a coarser mesh of k-points may change the gradient by up to a quarter, or by 0.04 × 10²¹ V/m² where it is small.", "Where the asymmetry is near 1, Vzz's sign and axis say little."]}, "run_times": {"this_property": ["r²SCAN single point with electric field gradients, 2 runs (28 atoms, spin-polarised): 75 s (81 k-points) and 5.5 min (192 k-points) on 16 vCPUs.", "r²SCAN single point (28 atoms, 160 k-points, spin-polarised): 3.0 min on 16 vCPUs (AMD EPYC).", "Together these used 2.6 vCPU-hours."]}}